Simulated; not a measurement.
{"formula": "In2CrSbO8", "space_group": "Cmmm", "property": "Mössbauer parameters", "of": {"nucleus": "121Sb"}, "method": {"name": "r²SCAN", "program": "dft", "known_error": "In our tests its isomer shifts missed 16 measured ones by 0.5 mm/s on average, and its quadrupole couplings missed 83 measured ones of various elements, three of them Sb's, by 10% in the median."}, "notes": ["The parameters are for atoms at rest. Velocities are for the γ ray of 37.13 keV. They are calculated without the U, on the structure and in the magnetic order that r²SCAN+U gave. The coupling is eQVzz, for the ground level's tabulated quadrupole moment Q of −543 mb (Stone, IAEA, INDC(NDS)-0833, 2021).", "The hyperfine field rests on the calculated magnetic order, leaves out its orbital and dipolar parts, and isn't given as a value. At Sb in Pd₂MnSb it was 15% too large (Phys. Rev. C 13, OSTI 7362589).", "The isomer shift is against InSb, from the density at the nucleus by a straight line that is fitted to the measured shifts of 16 sites. In our tests that line put InSb itself at +0.47 mm/s, and not at zero. How well it ranks similar crystals hasn't been tested.", "Spin–orbit coupling is left out, which can move the gradients at and beside In and Sb. In our tests it moved some heavy elements' by next to nothing, and Bi's in Bi₂Se₃ by over half.", "The gradients are those of the magnetic state, whose order, uneven filling of the orbitals or slight distortion can give a site a gradient or an asymmetry that the structure's symmetry forbids.", "Where the asymmetry is near 1, the signs and Vzz's axis say little.", "The remaining notes are on the crystal's structure and ground state.", "r²SCAN+U can choose the wrong magnetic order, or give one to a crystal that really has none."], "caution": "The crystal's structure or ground state is in some doubt; see the notes after the results.", "structure": {"cell": {"a": 6.588, "b": 6.792, "c": 6.256}, "sites": [["In", "4k", 0, 0, 0.2456], ["Cr", "2b", 0.5, 0, 0], ["Sb", "2c", 0.5, 0, 0.5], ["O", "4g", 0.229, 0, 0], ["O", "4h", 0.2069, 0, 0.5], ["O", "8n", 0, 0.3187, 0.2413]], "relaxed_in": "r²SCAN+U (U = 1 eV on Cr)", "starting_structure": "a calculated one from the Alexandria database"}, "values": {"sites": {"Sb": {"isomer_shift_mm_per_s": 7.79, "quadrupole_coupling_mm_per_s": -5.49, "Vzz_1e21_V_per_m2": 12.5, "asymmetry": 0.85, "Vzz_axis": "along b", "contact_hyperfine_field_T": null}}}, "ground_state": {"method": "r²SCAN+U", "program": "dft", "energy_above_hull_meV_per_atom": 103, "magnetic_order": "antiferromagnetic", "kind_of_order_is_decided_in_this_method": false}, "notes_on_the_results": {"notes": ["At Sb the calculation gives a contact hyperfine field of zero.", "By Löwdin's projections, Sb's valence shell holds 1.00 s and 1.72 p electrons, of which the p orbital along the axis of Vzz holds 0.57 electrons, and the two across it 0.58 each on average. These counts move charge from anions to cations, so they compare only between sites with like neighbours, and to about 0.03 electron. In our tests an imbalance of under 0.2 electron followed the gradient poorly. In a few test crystals an s electron was worth about −19 mm/s of shift, and a p electron +1.", "The remaining notes are on the crystal's structure and ground state.", "The magnetic order is undecided, since the lowest states are too close to rank with confidence.", "The gap depends on the order: in r²SCAN+U and on the same k-points, another state, with a net moment of 1.0 μB per formula unit, has a gap that is 0.26 eV narrower.", "The electrons with a U may settle in several states, and this is the lowest that a search found in this cell.", "In our tests on oxides of tetravalent or pentavalent Cr, so narrow a gap in r²SCAN with a U was typically a quarter of HSE06's. So it may be several times too narrow, though the only one that we could set against measurement was too wide."]}, "run_times": {"this_property": ["r²SCAN single point (24 atoms, 32 k-points, spin-polarised): 37 s on 4 vCPUs (AMD EPYC).", "r²SCAN single point, 2 runs (24 atoms, 128 k-points, spin-polarised): 33 to 35 s each on 16 vCPUs (AMD EPYC).", "r²SCAN single point with electric field gradients (24 atoms, 128 k-points, spin-polarised): 33 s on 16 vCPUs (AMD EPYC).", "Together these used 29 vCPU-minutes."]}}